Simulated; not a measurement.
{"material": "amorphous Ti₀.₉Hf₀.₁O₁.₂₂N₀.₅₂ on GaN", "family": "amorphous insulators on GaN and silicon carbide", "design": {"channel": "GaN", "host": "Ti", "guest": "Hf", "share": 0.1, "nitrogen": 0.3}, "what": "one cell of amorphous Ti₀.₉Hf₀.₁O₁.₂₂N₀.₅₂", "formula": "Hf4Ti35N20O48", "method": "Quenched from the melt with the learned potential PET-MAD, which also gave the vibrations, and relaxed with its cell in r²SCAN (our DFT code). The gap with vibrations is from one snapshot, so its difference from the gap at rest is noisy. A gap is at Γ. It passes over one filled level for every 20 anions, and up to as many empty ones that are spread over fewer than ten atoms. The optical permittivity is from r²SCAN in VASP.", "check_against_measurements": {"summary": "Barriers for holes were compared with 18 photoemission values from three groups, mostly of simple oxides on GaN. A change of insulator within one group's values was 0.63 eV off, against 1.03 eV for predicting no change, but among the metal oxides alone it was hardly better than predicting no change. Barriers for electrons failed the same check (1.6 eV off, no better than no change), and oxynitrides, the interface's own dipole and the other properties are unchecked.", "properties": {"barrier for holes": {"bar": "missed, with an error in a change of 0.63 eV, where 0.5 was allowed and predicting no change gives 1.03", "least_change_taken_as_resolved": "0.65 eV"}}, "failed": {"barrier for electrons": "an error in a change of 1.63 eV, against a bar of 0.50 and 1.60 for predicting no change"}}, "known_limit": "Against 12 measured cases on GaN and SiC, ten of this method's conduction edges were within about 0.8 eV, as often high as low. MgO's was about 3 eV too low, and that of an oxide of Al and Ti 1.5 eV too high. So a change in the barrier for electrons between insulators was no better than predicting none.", "caveats": ["By our own rule, a cell is partly crystallised if its cations' strongest Bragg peak is over half a perfect crystal's. Glassy ones have 0.15 to 0.4 of it, and some lie between.", "The hybrid's gaps of these glasses can miss those of real films by about 2 eV either way. Silica's is 9.9 eV against a measured 8.9 (Afanas'ev and Stesmans, 2000), and MgO's barriers on GaN are 2.3 eV for holes and 0.1 for electrons, against a measured 1.2 and 2.8 (Supardan and colleagues, 2019)."], "quench_ps": 14.1, "partly_crystallised": false, "gap_ev": {"r2scan": 2.361, "hse06": 3.325, "dielectric_dependent_pbe0": 3.252, "dielectric_dependent_pbe0_with_vibrations": 2.993}, "cations": {"Hf": {"anions_around": 6.5, "median_bond_angstrom": 2.148}, "Ti": {"anions_around": 5.714, "median_bond_angstrom": 1.976}}, "largest_force_left_ev_angstrom": 0.027, "structure_from_learned_potential": {"lattice_angstrom": [[10.868, 0.0, 0.0], [0.0, 10.868, 0.0], [0.0, 0.0, 10.868]], "sites_fractional": [["O", 0.2488, 0.6188, 0.5208], ["O", 0.8512, 0.2882, 0.5181], ["N", 0.9565, 0.572, 0.9619], ["O", 0.1885, 0.5726, 0.7408], ["N", 0.8838, 0.9055, 0.3431], ["N", 0.4783, 0.558, 0.1035], ["Ti", 0.0622, 0.3434, 0.3301], ["Ti", 0.3509, 0.4672, 0.1749], ["Ti", 0.0252, 0.7228, 0.0473], ["O", 0.2952, 0.5832, 0.2924], ["Ti", 0.3013, 0.1353, 0.953], ["O", 0.2094, 0.3356, 0.2451], ["N", 0.6817, 0.9783, 0.8445], ["Ti", 0.8822, 0.5218, 0.1057], ["Ti", 0.0281, 0.0683, 0.0164], ["O", 0.156, 0.2954, 0.5021], ["Ti", 0.1112, 0.3432, 0.0521], ["O", 0.2508, 0.8448, 0.7363], ["O", 0.7357, 0.4931, 0.5893], ["O", 0.1763, 0.7401, 0.1434], ["Ti", 0.6, 0.4964, 0.4905], ["Ti", 0.8575, 0.1513, 0.4281], ["Ti", 0.9192, 0.818, 0.5063], ["O", 0.3244, 0.2687, 0.8556], ["N", 0.7355, 0.1355, 0.6761], ["N", 0.5607, 0.3306, 0.5238], ["Ti", 0.897, 0.5583, 0.538], ["O", 0.478, 0.3746, 0.2465], ["O", 0.5867, 0.3049, 0.7595], ["N", 0.1663, 0.1832, 0.0675], ["Hf", 0.755, 0.9246, 0.0226], ["O", 0.2574, 0.449, 0.031], ["O", 0.0188, 0.9457, 0.6606], ["O", 0.64, 0.5259, 0.8976], ["Ti", 0.3152, 0.2487, 0.5489], ["N", 0.412, 0.8194, 0.2513], ["Ti", 0.158, 0.4742, 0.5776], ["N", 0.4882, 0.0981, 0.2656], ["O", 0.2994, 0.3933, 0.6505], ["Hf", 0.116, 0.6539, 0.3235], ["N", 0.8491, 0.6784, 0.424], ["O", 0.48, 0.8117, 0.7431], ["O", 0.7382, 0.6078, 0.1698], ["Ti", 0.3061, 0.1515, 0.2291], ["Ti", 0.5545, 0.1515, 0.1066], ["Ti", 0.8255, 0.9998, 0.7373], ["Hf", 0.4023, 0.7025, 0.407], ["N", 0.2667, 0.0917, 0.6107], ["O", 0.3771, 0.2336, 0.3974], ["O", 0.957, 0.2496, 0.9729], ["Ti", 0.6816, 0.37, 0.896], ["O", 0.4004, 0.7877, 0.9776], ["Ti", 0.5933, 0.1248, 0.7916], ["Ti", 0.3148, 0.8411, 0.1139], ["O", 0.1143, 0.3882, 0.8745], ["O", 0.0069, 0.184, 0.7216], ["O", 0.4334, 0.0399, 0.8529], ["O", 0.3187, 0.0066, 0.096], ["N", 0.0095, 0.0774, 0.4585], ["O", 0.6336, 0.2049, 0.9524], ["O", 0.6929, 0.8535, 0.198], ["O", 0.0077, 0.445, 0.6713], ["Ti", 0.8311, 0.7592, 0.26], ["Ti", 0.5206, 0.8843, 0.8868], ["O", 0.8818, 0.8064, 0.0754], ["O", 0.5549, 0.609, 0.3489], ["O", 0.7615, 0.3883, 0.0582], ["O", 0.5742, 0.9874, 0.067], ["Ti", 0.5169, 0.6297, 0.9542], ["O", 0.6814, 0.2223, 0.2022], ["Ti", 0.5608, 0.2566, 0.3559], ["Ti", 0.6105, 0.5144, 0.2203], ["N", 0.7846, 0.904, 0.5981], ["O", 0.9307, 0.9719, 0.8877], ["Ti", 0.0227, 0.6141, 0.7941], ["O", 0.0578, 0.9644, 0.1374], ["N", 0.0966, 0.8171, 0.4089], ["O", 0.9246, 0.2174, 0.2883], ["O", 0.685, 0.1156, 0.4227], ["Ti", 0.5463, 0.9256, 0.2596], ["O", 0.4818, 0.6097, 0.564], ["N", 0.9533, 0.6788, 0.6442], ["Ti", 0.6493, 0.9869, 0.5317], ["N", 0.0472, 0.4935, 0.424], ["Ti", 0.9772, 0.3205, 0.8027], ["O", 0.4049, 0.2213, 0.0719], ["O", 0.3643, 0.8373, 0.5331], ["O", 0.633, 0.7714, 0.9538], ["O", 0.5794, 0.8801, 0.4227], ["O", 0.8101, 0.3604, 0.7862], ["Ti", 0.8421, 0.2483, 0.1313], ["Ti", 0.7113, 0.3058, 0.6301], ["Ti", 0.0903, 0.0967, 0.6004], ["Ti", 0.1016, 0.8992, 0.8038], ["O", 0.1635, 0.0289, 0.8947], ["Hf", 0.3484, 0.6758, 0.6878], ["N", 0.9709, 0.6405, 0.2052], ["O", 0.5185, 0.0412, 0.6325], ["O", 0.2016, 0.0655, 0.3104], ["N", 0.0781, 0.7532, 0.8808], ["O", 0.8475, 0.0812, 0.0853], ["Ti", 0.2887, 0.436, 0.8379], ["Ti", 0.0523, 0.9566, 0.3217], ["O", 0.6783, 0.4128, 0.3451], ["Ti", 0.3671, 0.9521, 0.6518], ["N", 0.9831, 0.3881, 0.1706], ["N", 0.4044, 0.5624, 0.8356]]}, "structure_after_r2scan": {"lattice_angstrom": [[11.019, -0.047, -0.005], [-0.047, 10.656, -0.319], [-0.005, -0.319, 10.738]], "sites_fractional": [["O", 0.2338, 0.6004, 0.5225], ["O", 0.8339, 0.2488, 0.511], ["N", 0.9643, 0.5003, 0.934], ["O", 0.1867, 0.5619, 0.7492], ["N", 0.9002, 0.9152, 0.3382], ["N", 0.4934, 0.5302, 0.091], ["Ti", 0.0582, 0.3466, 0.3254], ["Ti", 0.3607, 0.4599, 0.172], ["Ti", 0.042, 0.7792, 0.0805], ["O", 0.3168, 0.5981, 0.2843], ["Ti", 0.2869, 0.1385, 0.9598], ["O", 0.2093, 0.3458, 0.2537], ["N", 0.6716, 0.9849, 0.8421], ["Ti", 0.8948, 0.5308, 0.0924], ["Ti", 0.0126, 0.0748, 0.0077], ["O", 0.1396, 0.29, 0.4989], ["Ti", 0.1012, 0.3552, 0.0369], ["O", 0.2415, 0.8284, 0.737], ["O", 0.7464, 0.5001, 0.5862], ["O", 0.1896, 0.7869, 0.1881], ["Ti", 0.6131, 0.5028, 0.4844], ["Ti", 0.8636, 0.1138, 0.4016], ["Ti", 0.9359, 0.8408, 0.5097], ["O", 0.3509, 0.2646, 0.8627], ["N", 0.7053, 0.134, 0.6732], ["N", 0.5789, 0.3347, 0.5174], ["Ti", 0.901, 0.5733, 0.5413], ["O", 0.4813, 0.3864, 0.2705], ["O", 0.5765, 0.3132, 0.7557], ["N", 0.1491, 0.19, 0.0588], ["Hf", 0.7558, 0.9135, 0.0163], ["O", 0.2477, 0.4549, 0.0287], ["O", 0.016, 0.9347, 0.6642], ["O", 0.646, 0.5408, 0.8861], ["Ti", 0.2901, 0.2367, 0.5499], ["N", 0.4404, 0.8366, 0.2425], ["Ti", 0.1485, 0.4655, 0.5813], ["N", 0.487, 0.1096, 0.2664], ["O", 0.2945, 0.3826, 0.6509], ["Hf", 0.1386, 0.653, 0.3406], ["N", 0.8568, 0.6922, 0.4292], ["O", 0.4748, 0.8054, 0.7385], ["O", 0.7533, 0.6127, 0.1728], ["Ti", 0.3159, 0.1672, 0.2462], ["Ti", 0.5424, 0.1548, 0.1], ["Ti", 0.8175, 0.0179, 0.742], ["Hf", 0.4452, 0.7268, 0.3972], ["N", 0.2453, 0.0844, 0.6256], ["O", 0.3738, 0.2387, 0.4095], ["O", 0.9421, 0.2443, 0.9752], ["Ti", 0.669, 0.38, 0.8948], ["O", 0.402, 0.7823, 0.9797], ["Ti", 0.5676, 0.1368, 0.7845], ["Ti", 0.3317, 0.8549, 0.1189], ["O", 0.1281, 0.3365, 0.8531], ["O", 0.9555, 0.1677, 0.7298], ["O", 0.4184, 0.0301, 0.8479], ["O", 0.3263, 0.0224, 0.0875], ["N", 0.0163, 0.0655, 0.4627], ["O", 0.6077, 0.217, 0.9515], ["O", 0.7099, 0.868, 0.2017], ["O", 0.998, 0.4383, 0.6736], ["Ti", 0.8403, 0.7576, 0.2632], ["Ti", 0.5243, 0.8873, 0.8808], ["O", 0.8747, 0.7815, 0.0619], ["O", 0.5853, 0.6147, 0.3418], ["O", 0.7551, 0.3981, 0.0647], ["O", 0.578, 0.9895, 0.0685], ["Ti", 0.5122, 0.6278, 0.95], ["O", 0.6749, 0.2206, 0.1934], ["Ti", 0.5699, 0.2643, 0.3502], ["Ti", 0.6308, 0.505, 0.209], ["N", 0.788, 0.9198, 0.5944], ["O", 0.9183, 0.9601, 0.8889], ["Ti", 0.0284, 0.606, 0.8031], ["O", 0.0471, 0.9575, 0.1263], ["N", 0.1023, 0.819, 0.4281], ["O", 0.9303, 0.2131, 0.2827], ["O", 0.6845, 0.0798, 0.3996], ["Ti", 0.5724, 0.9464, 0.2688], ["O", 0.4809, 0.6055, 0.5494], ["N", 0.9674, 0.6857, 0.66], ["Ti", 0.6467, 0.9947, 0.5403], ["N", 0.0389, 0.4961, 0.4269], ["Ti", 0.9656, 0.333, 0.8077], ["O", 0.3872, 0.2428, 0.0931], ["O", 0.3578, 0.8276, 0.5346], ["O", 0.6305, 0.7731, 0.9524], ["O", 0.5768, 0.867, 0.4301], ["O", 0.7968, 0.3579, 0.7873], ["Ti", 0.8395, 0.2555, 0.1314], ["Ti", 0.7148, 0.307, 0.6243], ["Ti", 0.0709, 0.0918, 0.6193], ["Ti", 0.0958, 0.8776, 0.8056], ["O", 0.1503, 0.0241, 0.8872], ["Hf", 0.347, 0.6651, 0.6777], ["N", 0.9941, 0.6569, 0.2042], ["O", 0.4963, 0.0454, 0.625], ["O", 0.2077, 0.0656, 0.3069], ["N", 0.0811, 0.7444, 0.9118], ["O", 0.8424, 0.0812, 0.0864], ["Ti", 0.2947, 0.4234, 0.8414], ["Ti", 0.077, 0.9468, 0.3217], ["O", 0.6947, 0.4109, 0.3366], ["Ti", 0.3553, 0.9524, 0.6616], ["N", 0.9778, 0.3981, 0.1686], ["N", 0.4059, 0.5564, 0.8271]]}, "run_times": ["r²SCAN and HSE06 on the channel's crystal in our DFT code (4 atoms): 11 s on 16 vCPUs (Intel Xeon).", "melt, quench and vibrations of the glass with PET-MAD, 6 runs (107 atoms): 2,542 to 2,657 s each on 4 vCPUs (AMD EPYC).", "r²SCAN relaxation of the glass in our DFT code, 5 runs (107 atoms): 123 to 407 s each on 16 vCPUs (AMD EPYC).", "levels of the glass in our DFT code, once with HSE06 and twice with dielectric-dependent PBE0, 5 runs (107 atoms): 309 to 614 s each on 16 vCPUs (AMD EPYC).", "r²SCAN relaxation of the glass in our DFT code, with no result: 246 s on 16 vCPUs (AMD EPYC).", "melt and quench of the insulator on the channel with PET-MAD, 10 runs (288 atoms): 973 to 1,714 s each on 16 vCPUs (AMD EPYC, Intel Xeon).", "r²SCAN relaxation of the stack in our DFT code, 10 runs (378 atoms): 378 to 1,213 s each on 16 vCPUs (AMD EPYC, Intel Xeon)."]}